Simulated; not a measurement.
{"formula": "Mn2Pd5Pt5", "space_group": "C2/m", "property": "orbital make-up of the electronic states", "method": {"name": "r²SCAN, with Löwdin's projections of the states", "program": "our DFT code", "known_error": "In our tests on 61 crystals, our DFT code and VASP agreed within 0.05 eV on a centre and 1 point on a share nine times in ten, but another choice of orbitals often changes a share by 10 to 60% of itself, and typically moves a centre by 0.1 eV, or by 0.3 for an early metal's d and 0.7 for a metal's p."}, "notes": ["Our DFT code projects the states on free atoms' orbitals, made orthogonal by Löwdin's method, and our own script averages over energy, so counts and shares are approximate.", "A shell's centre is the mean energy of the middle 80% of its filled states, over all its element's atoms, and its marks are the means around their 10% and 90% points. Its count includes its share of the bonds, so a formally empty shell has one too.", "Energies are from the Fermi level, and states are counted down to −12 eV. A shell may have gaps between its marks, so its centre is a mean and needn't be a level. Weight in a distant band can pull a mark far out, and the centre too.", "Densities of states are of both spins, and are converged to about 5%, except beside narrow peaks and in dips. Those at the Fermi level are averaged over about 0.1 eV, so beside a steep edge they take in its tail.", "The rest of the states lies in shells that aren't named, such as most elements' outer s, or in no orbital, as between the atoms. Most metals' empty p shells aren't projected on, so their neighbours' counts and shares take in part of that weight.", "These states are calculated without spin–orbit coupling, which would split Pt 5d.", "The remaining notes are on the crystal's structure and ground state.", "r²SCAN can give a metal moments that are too large, or that the real one lacks, and can choose the wrong order."], "values": {"filled_shells": {"Mn 3d": {"electrons_per_atom": 5.4, "centre_eV": -2.88, "lower_mark_eV": -5.0, "upper_mark_eV": -1.0}, "Pd 4d": {"electrons_per_atom": 9.3, "centre_eV": -2.83, "lower_mark_eV": -5.2, "upper_mark_eV": -0.7}, "Pt 5d": {"electrons_per_atom": 9.0, "centre_eV": -3.16, "lower_mark_eV": -5.4, "upper_mark_eV": -0.7}}, "states_at_the_fermi_level_per_eV_per_atom": 0.83, "mean_states_per_eV_per_atom_in_ranges_from_the_fermi_level": {"−1.5 to 0 eV": 1.36, "−0.3 to 0 eV": 1.01, "0 to 0.3 eV": 0.81, "0 to 1.5 eV": 0.42}, "shares_at_the_fermi_level_percent": {"Pt 5d": 46, "Pd 4d": 39, "Mn 3d": 4, "the rest": 11}, "states_at_the_fermi_level_per_eV_per_atom_of_its_element": {"Mn 3d": 0.21, "Pd 4d": 0.78, "Pt 5d": 0.92}}, "structure": {"cell": {"a": 11.75, "b": 3.91, "c": 8.715, "beta": 116.34}, "sites": [["Mn", "4i", 0.0831, 0, 0.7515], ["Pd", "2a", 0, 0, 0], ["Pd", "4i", 0.1654, 0, 0.499], ["Pd", "4i", 0.2549, 0, 0.2521], ["Pt", "2d", 0, 0.5, 0.5], ["Pt", "4i", 0.3327, 0, 0.9984], ["Pt", "4i", 0.4197, 0, 0.7497]], "relaxed_in": "r²SCAN", "starting_structure": "a calculated one from the Alexandria database"}, "ground_state": {"method": "r²SCAN", "program": "our DFT code", "energy_above_hull_meV_per_atom": 16, "magnetic_order": "antiferromagnetic"}, "notes_on_the_results": {"notes": ["Within 1.5 eV of the Fermi level the density of states, per eV and atom and averaged over about 0.1 eV, is highest (1.58) at the lower end of that range. Within 1.5 eV of the Fermi level it is lowest (0.26) at +0.75 eV."]}, "run_times": {"this_property": ["Our DFT code, r²SCAN single point with density of states (24 atoms, 10×10×10 k-mesh, 18×18×18 k-mesh for the density of states, spin-polarised): 11 min on 32 vCPUs (AMD EPYC)."]}}